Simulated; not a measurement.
{"formula": "Cs2KIrF6", "space_group": "Fm-3m", "property": "Bader charges", "method": {"name": "r²SCAN, with Bader's analysis of the density", "program": "our DFT code", "known_error": "In our tests on over 100 crystals, our DFT code's and VASP's mean charges of an element differed by 0.01 e in the median, and by about 0.3 e at most, in perchlorates, where our DFT code's match a calculation with all the electrons."}, "notes": ["A Bader charge is not an oxidation state: in a salt it's usually smaller, and in an alloy it also counts how the atoms share the space.", "Our own script averages the atoms' charges, and gives any maximum of the density on a bond between two like atoms of a non-metal or metalloid to those atoms.", "The values leave out spin–orbit coupling.", "The remaining notes are on the crystal's structure and ground state.", "In our tests on compounds of Rh, Ir, Pd, Pt or Au with oxygen or a halogen, the gap in r²SCAN was typically 30 to 50% narrower than HSE06's, which may itself be too wide.", "With spin–orbit coupling a gap in r²SCAN is usually too narrow, so it needn't be nearer the real one than the gap without."], "structure": {"cell": {"a": 9.1}, "sites": [["Cs", "8c", 0.25, 0.25, 0.25], ["K", "4a", 0, 0, 0], ["Ir", "4b", 0.5, 0.5, 0.5], ["F", "24e", 0.2782, 0, 0]], "relaxed_in": "r²SCAN", "starting_structure": "a calculated one from the Alexandria database"}, "values": {"mean_charges_e": {"Cs": 0.92, "K": 0.89, "Ir": 1.7, "F": -0.74}, "mean_basin_volumes_Å3": {"Cs": 34.0, "K": 17.6, "Ir": 13.6, "F": 14.9}}, "ground_state": {"method": "r²SCAN", "program": "our DFT code", "energy_above_hull_meV_per_atom": 0, "magnetic_order": "none"}, "run_times": {"this_property": ["Our DFT code, r²SCAN single point with Bader charges (10 atoms, 6×6×6 k-mesh): 5 s on 4 vCPUs (AMD EPYC)."]}}